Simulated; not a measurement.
{"formula": "Cr2GeC", "space_group": "P6_3/mmc", "property": "relaxed structure and ground state", "method": {"name": "BEEF-vdW", "program": "VASP 6.6.1", "in_general": "The crystal is relaxed with density functional theory in VASP, a plane-wave PAW code, using BEEF-vdW, a nonlocal van der Waals functional that was trained on molecules, solids and surfaces, with spin. DFT starts from a learned potential's guess (PET-MAD or PET-OMat) where that lies near the starting structure, and from the starting structure too where the guess goes far. A few collinear magnetic orders are tried wherever a moment survives, and the relaxation keeps the starting symmetry unless such an order lowers it. All this is at 0 K, for perfectly ordered crystals, without zero-point energy, spin–orbit coupling or a Hubbard U. VASP gives the energies, forces and stresses, and our own optimiser moves the atoms and the cell, with the stress corrected for the finite cutoff."}, "values": {"volume_Å3_per_atom": 11.4, "density_g_per_cm3": 6.87, "formation_energy_eV_per_atom": -0.041, "band_gap_eV": 0.0, "magnetic_order": "antiferromagnetic", "net_spin_moment_μB_per_formula_unit": 0.0, "largest_atomic_spin_moment_μB": 0.97}, "structure": {"cell": {"a": 2.957, "c": 12.045}, "sites": [["Cr", "4f", "1/3", "2/3", 0.5863], ["Ge", "2c", "1/3", "2/3", 0.25], ["C", "2a", 0, 0, 0]], "relaxed_in": "BEEF-vdW", "starting_structure": "a calculated one from the Materials Project", "before_relaxation": {"space_group": "P6_3/mmc", "cell": {"a": 2.982, "c": 12.217}, "sites": [["Cr", "4f", "1/3", "2/3", 0.5888], ["Ge", "2c", "1/3", "2/3", 0.25], ["C", "2a", 0, 0, 0]]}}, "notes_on_the_results": {"notes": ["Relaxed Cr₂GeC: space group P6_3/mmc, 8 atoms in the primitive cell, 11.40 Å³ per atom, 6.87 g/cm³", "Neighbours: Cr has 3 C at 2.00 Å, 3 Ge at 2.61 Å and 9 Cr (3 at 2.69 and 6 at 2.96 Å). Ge has 6 Cr at 2.61 Å and 6 Ge at 2.96 Å [anticuboctahedron]. C has 6 Cr at 2.00 Å [CCr₆ octahedron, angles 85 to 95°].", "Formation energy: −0.041 eV per atom, from antiferromagnetic bcc Cr (space group Im-3m), Ge (space group Fd-3m) and graphite (space group P6_3/mmc).", "Magnetism: antiferromagnetic, with no net moment. Spins are opposed in 2/3 of the Cr–Cr pairs at 2.69 Å and in 2/3 at 2.96 Å. The spins form alternating (110) layers, 1.5 Å apart. The moments within atomic spheres, whose radii are about 0.4 of each atom's shortest bond and so grow with it, are Cr ±0.97, C ±0.05 μB.", "This is the lowest state found from 15 collinear starts. On the structure relaxed from parallel spins, rougher runs with fewer k-points give the states these energies in meV per Cr, by the share of Cr–Cr pairs that are opposed: this order (2/3 at 2.66 Å and none at 3.96 Å), −19.1; all at 2.66 Å and none at 3.96 Å, −11.1; 1/3 at 2.66 Å and none at 3.96 Å (0.7 μB on Cr), −3.0; parallel, 0. With each relaxed and with the full k-points, this state lies 27 meV per Cr below parallel spins. The list leaves out further states, from +7.6 up.", "This order strains the crystal by up to 0.6% and shifts atoms by up to 0.02 Å, which is averaged out in the structure above.", "Band gap (BEEF-vdW): none, so it is a metal. The density of states at the Fermi level, averaged over about 0.1 eV, is 0.53 per eV per atom."]}, "run_times": {"this_calculation": ["VASP, BEEF-vdW single point, 15 runs (8 atoms): from 27 s (363 k-points, light settings) to 3.2 min (784 k-points, spin-polarised) on 16 vCPUs, summing to 25 min.", "VASP, BEEF-vdW single point, 7 runs (16 atoms, spin-polarised): from 3.7 min to 9.8 min (both of those: 162 k-points, light settings) on 32 vCPUs, summing to 44 min.", "The learned potential PET-OMat, finite-difference Hessian to precondition DFT's relaxation, 8 runs: from 7 s (8 atoms) to 11 s (16 atoms) on 4 vCPUs (Intel Xeon), summing to 70 s.", "VASP, BEEF-vdW relaxation, 5 runs (8 atoms): from 2.0 min (300 k-points, 4 steps) to 39 min (300 k-points, spin-polarised, 9 steps) on 16 vCPUs, summing to 61 min.", "VASP, BEEF-vdW relaxation, 3 runs (16 atoms, 112 k-points, spin-polarised): from 13 min to 15 min (both of those: 4 steps) on 32 vCPUs, summing to 41 min.", "VASP, BEEF-vdW single point with band energies (16 atoms, 288 k-points, bands at 140 k-points, spin-polarised): 13 min on 32 vCPUs (AMD EPYC).", "Together these used 75 vCPU-hours."]}}